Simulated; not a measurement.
{"material": "amorphous SiO₂/largely crystalline HfO₂ with an oxide layer of 75% V and 25% Ca", "family": "dipole layers between amorphous silica and largely crystalline hafnia", "design": {"dopant": "Ca", "codopant": "V", "share": 75}, "added_cations_1e14_per_cm2": {"Ca": 1.81, "V": 5.44}, "method": "Learned potentials made this structure. NEP89 quenched the two films, and PET-MAD relaxed them, and then, with every mass set to 25 u, melted the middle of the stack at 5000 K, held it at 3200 K for 4.5 ps, cooled it to 1400 K in 9 ps and then to 100 K, and relaxed it. r²SCAN at 500 eV (PAW, Γ point, dipole correction) then relaxed it for up to 12 steps, towards 0.12 eV/Å. Atoms tagged 0 stayed where the potentials put them, and those tagged 2 moved as one body. The undoped stacks' and crystalline oxides' values were calculated beforehand in the DFT code, with the same PAW files. A threshold shift is the vacuum step of a blank, which is the same stack with a layer of HfO₂, less this stack's.", "check_against_measurements": "This method missed its check: for six elements, differences between mean shifts were 0.32 V off, where 0.25 was allowed and predicting no change gives 0.44. That supports a large change's direction, and not its size. The other quantities are unchecked. No measured shift was compared for Ca. No measured shift was compared for V.", "limits": "There is no silicon channel, gate metal or fixed charge, and the layer was put at the interface by hand. The potentials have no explicit long-range electrostatics. PET-MAD's energies favour large dipoles more than r²SCAN's do, so it probably exaggerates differences between layers. The slab's free faces can set its gap. The melt's height is fixed by an assumed volume for each oxide, which the added thickness mostly repeats.", "note": "This is one small glass. Its step scatters from glass to glass by 0.6 to 1.2 V, depending on the layer, so only the mean of many is a prediction. A state's shares are as the DFT code divides it among the atoms, and another division would give other shares.", "zero_of_the_shifts": "The blank only adds HfO₂ to HfO₂, which should shift nothing, yet its vacuum step lies 0.26 ± 0.05 V from that of the stack with no layer, for an unknown cause. So the zero of these shifts is unsure by about that much, and those from the blank were mostly more negative than the measured ones.", "threshold_shift_of_all_cells_V": {"mean": -0.392, "standard_error": 0.072, "cells": 125, "mean_from_the_stack_with_no_layer": -0.116}, "r2SCAN": {"vacuum_step_hafnia_less_silica_eV": -1.483, "slab_gap_eV": 2.333, "highest_filled_state_shares": {"Si": 0.0, "O": 0.95, "Hf": 0.04, "V": 0.0, "Ca": 0.0}, "lowest_empty_state_shares": {"Si": 0.01, "O": 0.27, "Hf": 0.01, "V": 0.7, "Ca": 0.0}, "threshold_shift_V": -0.659, "largest_force_left_eV_per_angstrom": 0.114, "dopants": {"Ca": {"effective_coordination_number": 5.99, "oxygen_bond_angstrom": 2.396, "share_of_its_oxygens_on_Si": 0.08, "share_of_its_oxygens_on_Hf": 0.69}, "V": {"effective_coordination_number": 3.76, "oxygen_bond_angstrom": 1.72, "share_of_its_oxygens_on_Si": 0.39, "share_of_its_oxygens_on_Hf": 0.39}}, "Si_O_Si_bridges": 43, "oxygens_on_one_Si": 11, "O_O_bonds": 0}, "structure_from_the_learned_potentials": {"cell_angstrom": [10.5, 10.5, 30.0], "elements": "Si Si O O O Si O Si Si O O Si O O Si O O O O O O Si O O Si Si Si Si O O O Si O O O O Si O Si O O O O O Si O O O Si O O Si O Si O O Si O O O Si O Si O O O O O Si O Si O Hf O Hf O O O O O O O O O Hf Hf Hf Hf O O O O O O O Hf Hf Hf O O O O O Hf Hf O O O O Hf O Hf O O O Hf O Hf Hf O Hf O O Hf O O O O Hf Hf Hf O Hf O O O O O Hf O Hf O O O O O O V O O O O V O O O Ca V O O V Ca O O O V O V O", "tags": "1101001110111000010010110100001001100010000000110111110001011111001110111111111111212121212221121122212222212222121221221212122121211121211112221111111111111111111111111", "positions_angstrom": [[3.5, 3.05, 16.136], [5.777, 7.594, 9.694], [6.332, 1.3, 5.363], [1.021, 3.398, 11.596], [5.314, 8.679, 8.571], [4.929, 1.329, 6.217], [3.552, 2.005, 12.072], [7.999, 2.528, 10.214], [9.388, 8.158, 15.496], [9.841, 3.925, 7.09], [5.556, 6.376, 14.578], [8.551, 8.853, 12.906], [7.288, 1.017, 9.918], [1.359, 10.039, 5.61], [8.41, 9.022, 7.557], [3.289, 8.158, 5.79], [5.456, 6.79, 6.586], [9.442, 2.021, 10.774], [3.045, 9.826, 7.803], [9.927, 9.384, 7.128], [4.543, 6.638, 10.192], [8.284, 3.799, 7.552], [1.545, 0.998, 10.706], [9.621, 7.818, 17.17], [10.483, 0.13, 6.255], [0.227, 7.099, 13.122], [7.74, 1.018, 6.138], [6.879, 6.454, 7.281], [4.402, 2.863, 6.297], [0.426, 1.409, 7.125], [9.799, 8.073, 12.21], [3.821, 6.833, 6.569], [3.861, 0.31, 5.527], [3.108, 3.172, 14.562], [7.754, 5.188, 15.86], [8.003, 7.577, 6.952], [0.567, 2.962, 7.516], [3.082, 6.84, 8.048], [0.533, 2.271, 10.571], [7.867, 2.301, 7.124], [8.279, 9.181, 9.149], [9.19, 0.723, 5.384], [6.716, 6.516, 8.9], [3.444, 5.372, 5.943], [4.472, 10.071, 8.576], [1.948, 3.514, 6.942], [5.273, 3.583, 13.238], [4.075, 0.241, 10.015], [2.856, 9.693, 6.172], [0.581, 5.757, 12.321], [7.135, 3.172, 11.407], [3.454, 5.823, 9.254], [6.404, 8.698, 10.731], [6.851, 3.596, 12.916], [8.104, 3.951, 9.144], [0.556, 2.949, 9.135], [3.469, 4.04, 6.892], [7.732, 7.567, 15.76], [7.447, 10.14, 6.919], [1.89, 6.616, 16.379], [3.696, 3.294, 13.059], [3.181, 9.878, 12.184], [1.703, 4.856, 11.606], [3.125, 1.577, 16.634], [3.98, 4.497, 8.397], [5.157, 0.792, 7.751], [2.168, 5.448, 10.162], [8.187, 10.03, 11.86], [3.075, 0.684, 11.229], [7.414, 4.981, 6.856], [7.515, 9.923, 10.383], [7.349, 7.741, 13.152], [7.679, 6.475, 20.45], [9.583, 0.163, 17.39], [7.531, 1.157, 20.573], [0.612, 4.979, 18.931], [4.092, 10.438, 18.811], [2.938, 4.164, 17.138], [5.935, 5.388, 20.267], [5.472, 9.107, 17.089], [2.369, 2.64, 20.959], [9.444, 2.625, 20.974], [2.428, 9.564, 24.628], [9.313, 0.089, 20.665], [2.426, 2.88, 23.103], [2.302, 3.7, 19.063], [5.926, 8.129, 23.108], [9.328, 9.196, 19.087], [4.176, 6.726, 22.622], [2.514, 0.128, 20.84], [9.428, 9.56, 24.633], [7.676, 9.248, 22.816], [2.426, 1.504, 24.575], [0.709, 10.068, 19.213], [5.97, 2.549, 20.981], [4.178, 0.215, 24.2], [2.496, 9.146, 19.461], [9.53, 3.788, 19.288], [2.427, 6.754, 24.578], [0.677, 9.248, 22.812], [0.68, 6.727, 22.621], [7.581, 10.32, 18.862], [0.676, 3.998, 22.81], [5.927, 2.881, 23.103], [7.678, 0.214, 24.201], [2.424, 4.313, 24.629], [7.675, 6.728, 22.622], [0.968, 7.644, 18.863], [4.176, 1.477, 22.619], [7.677, 5.464, 24.201], [0.679, 1.476, 22.617], [9.427, 2.88, 23.102], [9.479, 7.85, 20.75], [5.928, 4.309, 24.632], [5.822, 0.034, 20.634], [4.176, 5.464, 24.203], [7.678, 1.476, 22.618], [3.96, 10.284, 16.587], [0.678, 5.464, 24.2], [9.427, 6.751, 24.575], [0.662, 1.127, 20.558], [4.177, 3.998, 22.814], [2.392, 7.798, 21.019], [9.427, 8.13, 23.107], [2.686, 5.328, 20.255], [4.18, 9.25, 22.811], [9.427, 1.5, 24.571], [8.108, 5.209, 18.543], [2.428, 8.13, 23.105], [4.195, 1.373, 20.49], [0.678, 0.215, 24.199], [7.559, 7.76, 18.857], [5.868, 9.113, 19.1], [0.66, 2.439, 19.016], [5.926, 9.558, 24.637], [4.172, 7.762, 19.059], [9.428, 4.311, 24.63], [0.504, 8.761, 15.605], [4.302, 6.498, 20.582], [5.996, 7.873, 20.965], [0.698, 6.404, 20.43], [5.928, 1.498, 24.57], [7.678, 3.998, 22.813], [5.924, 6.749, 24.578], [7.35, 2.47, 14.003], [9.366, 2.814, 17.057], [8.885, 9.349, 14.414], [8.553, 1.452, 17.459], [1.663, 7.804, 13.354], [7.15, 1.181, 16.396], [5.904, 6.034, 17.411], [1.447, 0.099, 14.01], [2.399, 9.379, 13.689], [3.072, 4.647, 12.436], [5.22, 3.167, 16.178], [9.382, 5.305, 20.727], [5.975, 3.832, 18.625], [7.534, 6.221, 17.156], [7.504, 5.034, 13.229], [3.566, 9.086, 14.976], [1.128, 7.904, 16.977], [4.194, 7.137, 16.353], [7.841, 2.391, 18.937], [4.106, 2.751, 19.052], [2.496, 9.036, 17.328], [7.138, 6.43, 14.3], [5.111, 0.834, 14.869], [6.19, 1.994, 15.248], [9.821, 6.858, 14.476]]}, "structure_after_r2SCAN": {"cell_angstrom": [10.5, 10.5, 30.0], "elements": "Si Si O O O Si O Si Si O O Si O O Si O O O O O O Si O O Si Si Si Si O O O Si O O O O Si O Si O O O O O Si O O O Si O O Si O Si O O Si O O O Si O Si O O O O O Si O Si O Hf O Hf O O O O O O O O O Hf Hf Hf Hf O O O O O O O Hf Hf Hf O O O O O Hf Hf O O O O Hf O Hf O O O Hf O Hf Hf O Hf O O Hf O O O O Hf Hf Hf O Hf O O O O O Hf O Hf O O O O O O V O O O O V O O O Ca V O O V Ca O O O V O V O", "tags": "1101001110111000010010110100001001100010000000110111110001011111001110111111111111212121212221121122212222212222121221221212122121211121211112221111111111111111111111111", "positions_angstrom": [[3.856, 2.927, 16.124], [5.789, 7.602, 9.698], [6.332, 1.3, 5.363], [1.049, 3.396, 11.604], [5.314, 8.679, 8.571], [4.929, 1.329, 6.217], [3.666, 2.058, 12.035], [8.036, 2.52, 10.201], [9.681, 8.145, 15.507], [9.841, 3.925, 7.09], [5.858, 6.287, 14.719], [8.676, 8.875, 12.959], [7.321, 1.004, 9.944], [1.359, 10.039, 5.61], [8.41, 9.022, 7.557], [3.289, 8.158, 5.79], [5.456, 6.79, 6.586], [9.476, 2.011, 10.778], [3.045, 9.826, 7.803], [9.927, 9.384, 7.128], [4.556, 6.644, 10.191], [8.284, 3.799, 7.552], [1.6, 1.02, 10.734], [10.007, 7.799, 17.177], [10.483, 0.13, 6.255], [0.366, 7.14, 13.059], [7.74, 1.018, 6.138], [6.879, 6.454, 7.281], [4.402, 2.863, 6.297], [0.426, 1.409, 7.125], [9.895, 8.116, 12.199], [3.821, 6.833, 6.569], [3.861, 0.31, 5.527], [3.373, 3.061, 14.584], [8.097, 5.12, 15.815], [8.003, 7.577, 6.952], [0.567, 2.962, 7.516], [3.082, 6.84, 8.048], [0.565, 2.274, 10.574], [7.867, 2.301, 7.124], [8.279, 9.181, 9.149], [9.19, 0.723, 5.384], [6.716, 6.516, 8.9], [3.444, 5.372, 5.943], [4.472, 10.071, 8.576], [1.948, 3.514, 6.942], [5.386, 3.725, 13.149], [4.101, 0.259, 10.005], [2.856, 9.693, 6.172], [0.631, 5.783, 12.268], [7.177, 3.205, 11.362], [3.476, 5.825, 9.252], [6.422, 8.697, 10.742], [6.957, 3.653, 12.865], [8.104, 3.951, 9.144], [0.556, 2.949, 9.135], [3.469, 4.04, 6.892], [8.054, 7.512, 15.86], [7.447, 10.14, 6.919], [2.189, 6.518, 16.291], [3.83, 3.321, 13.052], [3.293, 9.941, 12.212], [1.75, 4.839, 11.623], [3.508, 1.457, 16.65], [3.98, 4.497, 8.397], [5.157, 0.792, 7.751], [2.225, 5.408, 10.178], [8.222, 10.014, 11.898], [3.143, 0.726, 11.235], [7.414, 4.981, 6.856], [7.547, 9.91, 10.413], [7.507, 7.756, 13.268], [8.12, 6.315, 20.423], [10.033, 0.08, 17.375], [7.962, 0.982, 20.536], [1.062, 4.819, 18.924], [4.508, 10.275, 18.778], [3.371, 4.072, 17.139], [6.383, 5.223, 20.277], [5.841, 8.957, 17.034], [2.816, 2.466, 20.92], [9.903, 2.465, 20.932], [2.881, 9.388, 24.588], [9.746, -0.068, 20.63], [2.879, 2.704, 23.063], [2.748, 3.542, 19.053], [6.378, 7.953, 23.068], [9.745, 9.054, 19.048], [4.629, 6.55, 22.582], [2.945, -0.05, 20.805], [9.88, 9.385, 24.593], [8.129, 9.072, 22.776], [2.878, 1.328, 24.535], [1.136, 9.897, 19.174], [6.423, 2.379, 20.929], [4.631, 0.039, 24.16], [2.923, 8.981, 19.418], [9.982, 3.64, 19.253], [2.88, 6.579, 24.538], [1.129, 9.072, 22.773], [1.132, 6.551, 22.582], [8.001, 10.154, 18.813], [1.129, 3.822, 22.77], [6.379, 2.705, 23.063], [8.13, 0.038, 24.161], [2.877, 4.137, 24.589], [8.128, 6.552, 22.582], [1.398, 7.464, 18.794], [4.628, 1.301, 22.579], [8.13, 5.288, 24.162], [1.132, 1.3, 22.577], [9.88, 2.704, 23.062], [9.913, 7.689, 20.696], [6.381, 4.133, 24.592], [6.254, -0.139, 20.591], [4.629, 5.288, 24.164], [8.131, 1.3, 22.578], [4.356, 10.158, 16.516], [1.13, 5.288, 24.16], [9.88, 6.575, 24.536], [1.1, 0.964, 20.52], [4.63, 3.822, 22.775], [2.83, 7.633, 20.97], [9.88, 7.954, 23.067], [3.147, 5.165, 20.227], [4.633, 9.075, 22.771], [9.88, 1.324, 24.531], [8.53, 5.06, 18.501], [2.881, 7.955, 23.066], [4.626, 1.192, 20.449], [1.13, 0.039, 24.159], [7.956, 7.584, 18.806], [6.291, 8.956, 19.041], [1.11, 2.279, 18.981], [6.379, 9.382, 24.597], [4.594, 7.583, 18.996], [9.88, 4.135, 24.59], [0.831, 8.692, 15.57], [4.752, 6.339, 20.549], [6.427, 7.715, 20.919], [1.137, 6.251, 20.391], [6.381, 1.322, 24.53], [8.13, 3.822, 22.773], [6.377, 6.574, 24.538], [7.492, 2.47, 13.883], [9.828, 2.742, 17.052], [9.125, 9.35, 14.458], [9.008, 1.369, 17.412], [1.794, 7.861, 13.243], [7.6, 1.12, 16.344], [6.27, 5.858, 17.463], [1.672, 0.137, 14.12], [2.564, 9.395, 13.721], [3.074, 4.648, 12.525], [5.576, 3.034, 16.11], [9.817, 5.149, 20.692], [6.422, 3.665, 18.662], [7.882, 6.102, 17.167], [7.704, 5.037, 13.206], [3.813, 9.05, 14.912], [1.491, 7.819, 16.93], [4.501, 6.983, 16.494], [8.294, 2.232, 18.907], [4.551, 2.581, 19.019], [2.912, 8.874, 17.277], [7.419, 6.378, 14.364], [5.487, 0.69, 14.869], [6.56, 1.873, 15.223], [10.029, 6.863, 14.452]]}, "run_times": ["melt and quench of 2 cells with the learned potential PET-MAD, 64 runs (169 atoms): 3,159 to 12,857 s each on 4 vCPUs (AMD EPYC, Intel Xeon).", "r²SCAN relaxation, 128 runs (169 atoms): 112 to 1,063 s each on 16 vCPUs (AMD EPYC, Intel Xeon).", "HSE06 single point, 4 runs (169 atoms): 953 to 1,256 s each on 16 vCPUs (AMD EPYC, Intel Xeon)."]}